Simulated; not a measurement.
{"formula": "HfNb2Si", "space_group": "Cmcm", "property": "optical response and colour of a metal", "method": {"name": "r²SCAN", "program": "dft", "known_error": "In our tests on 21 metals, its reflectance near 633 nm missed the measured one by 4 percentage points in the median, but by 19 to 28 in copper, TiN and AuAl₂, and in an earlier test by 38 in VN."}, "notes": ["The spectrum is that of independent particles, without local fields or spin–orbit coupling. The free electrons' damping isn't calculated, but taken as 0.1 eV. The transitions between bands are smeared by 0.1 eV, and their lifetimes, which would smooth peaks and dips, are left out.", "A reflectance is a flat surface's at normal incidence, and the colour is that of its mirror reflection in daylight. They and ε are means over polarisations. The film is free-standing and has that mean ε, and the sunlight is AM1.5G. The sphere is far smaller than the wavelength, and a value for a range is a mean over photon energy.", "The lowest plasmon is taken as the first energy at which ε₁ rises through zero with an ε₂ under 2, or under 5 if that zero is sharp. The strongest peak of energy loss can lie far higher. Over 8 eV ε₁ often grazes zero, so the plasmon can be many eV wide, and another zero could have counted. Its energy hasn't been tested against measurement."], "structure": {"cell": {"a": 3.561, "b": 9.973, "c": 8.143}, "sites": [["Hf", "4c", 0, 0.0473, 0.25], ["Nb", "8f", 0, 0.3559, 0.0491], ["Si", "4c", 0, 0.7599, 0.25]], "relaxed_in": "r²SCAN", "starting_structure": "a calculated one from the Alexandria database"}, "values": {"unscreened_plasma_energy_of_free_electrons_eV": 3.14, "least_unscreened_plasma_energy_over_polarisations_eV": 2.69, "polarisation_of_plasmon_and_onset": "along c", "lowest_plasmon_eV": 18.9, "interband_onset_eV": null, "reflectance_percent": {"450 nm": 48, "550 nm": 55, "633 nm": 55, "650 nm": 55}, "permittivity_at_633_nm": {"ε1": 1.8, "ε2": 23}, "interband_ε2": {"0.5 eV": 45, "0.75 eV": 40, "1 eV": 39, "1.25 eV": 30, "1.5 eV": 29, "2 eV": 23, "3 eV": 15, "5 eV": 11}, "colour_CIELAB": {"L*": 79, "a*": -3, "b*": 6, "C*": 7}, "sunlight_absorbed_by_an_opaque_piece_percent": 44, "daylight_through_a_10_nm_film_percent": 21, "width_of_hyperbolic_range_eV": 0.0, "absorption_of_a_small_sphere_in_water_um2_per_um3": {"400 to 700 nm": 13, "700 to 1350 nm": 4.4}, "mean_interband_ε2_from_800_to_2500_nm": 36}, "ground_state": {"method": "r²SCAN", "program": "dft", "energy_above_hull_meV_per_atom": 76, "magnetic_order": "none"}, "notes_on_the_results": {"notes": ["The free electrons' plasma energy is 3.14 eV (3.2 along a, 2.7 along b and 3.5 along c). The plasmon is given for light polarised along c, where the crystal conducts best. That polarisation's ε₁ first rises through zero at 0.73 eV, but with an ε₂ of 43 that is too damped to count as a plasmon. The lowest zero that is sharp, or has little loss, is the plasmon at 18.90 eV.", "For light polarised along c, the ε₂ of the transitions between bands is already over 1 at 0.3 eV, the lowest energy that is looked at, so no onset is given. A clear window, in which it stays under 1 just above the plasmon, is looked for only where the plasmon lies under 5 eV.", "At 633 nm, by axis, ε is 0.19 + 23i along a, −0.45 + 28i along b and 5.7 + 19i along c. Depending on the polarisation, it reflects 56% along a, 59% along b and 49% along c, a contrast of 11 points by the unrounded values.", "The absorption of a small sphere of it in water has no strong, clear peak between 0.5 and 5 eV, but rises to 46 μm² per μm³ by 5 eV. The sphere's plasmon needs ε₁ near −3.5 and a small ε₂.", "From 3.25 eV to 4.62 eV, ε₁ is negative for one polarisation and positive for another, and that is the widest of several such stretches. But to count as hyperbolic it has to be larger in size than ε₂ in both, and no such range is 0.05 eV wide. Within that stretch it comes nearest at 4.48 eV, where ε is 1.3 + 14i along a, −1.6 + 12i along b and −0.51 + 11i along c."]}, "run_times": {"this_property": ["r²SCAN single point with independent-particle optics (8 atoms, 432 k-points, 216-point k-mesh for the optics, 130 bands, k·p interpolation between the k-points): 1.7 min on 4 vCPUs (AMD EPYC)."]}}